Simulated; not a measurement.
{"formula": "RbTlNpBr6", "space_group": "P-31c", "property": "magnetic ground state among collinear orders", "method": {"name": "r²SCAN+rVV10", "program": "dft", "known_error": "On compounds of Ce, Yb and the actinides in our tests, it told rightly whether a magnet has a net moment or is an antiferromagnet in 29 of 41, and gave moments to 30 of 43 that have no magnetic order."}, "notes": ["The moments are spins alone, and a site's is that within a sphere whose radius is about 0.4 of its atom's shortest bond.", "A partly filled 5f shell has several states in r²SCAN, and a calculation can end in one that is up to 0.1 eV per atom above the lowest, with another gap and another ranking of the magnetic orders.", "The moments on neptunium are the spins alone, without the orbital moment, which opposes the spin and is usually as large or larger. The real moments on neptunium, and their order, may be quite different, or they may vanish.", "r²SCAN puts the filled 5f levels of neptunium too high and the empty ones too low, so the real gap may be much wider than r²SCAN's, as it was by 1.5 to 2 eV in our tests of three dioxides. The ground state leaves out spin–orbit coupling, which may narrow its gap."], "caution": "Some of these results are doubtful; see the notes after them.", "structure": {"cell": {"a": 8.19, "c": 12.115}, "sites": [["Rb", "2c", "1/3", "2/3", 0.25], ["Tl", "2b", 0, 0, 0], ["Np", "2d", "2/3", "1/3", 0.25], ["Br", "12i", 0.0596, 0.3863, 0.6194]], "relaxed_in": "r²SCAN+rVV10", "starting_structure": "a calculated one from the Alexandria database"}, "values": {"magnetic_order": "ferromagnetic", "kind_of_order_is_decided_in_this_method": false, "net_moment_μB_per_formula_unit": 3.0, "magnetisation_T": 0.099, "site_moments_μB": {"Np": 2.97}, "list_of_orders": [{"order": "parallel spins", "energy_meV_per_magnetic_atom": 0}, {"order": "spins opposed in 1/3 of the Np–Np pairs at 7.68 Å", "energy_meV_per_magnetic_atom": 0.2}, {"order": "spins opposed in all of the Np–Np pairs at 7.68 Å", "energy_meV_per_magnetic_atom": 0.4}]}, "ground_state": {"method": "r²SCAN+rVV10", "program": "dft", "energy_above_hull_meV_per_atom": 59}, "notes_on_the_results": {"notes": ["By their coarse meshes of k-points, the list's energies can be several meV off.", "The magnetic order is undecided, since the lowest states are too close to rank with confidence. One of them has opposed spins and no net moment, and the values are for another. The spins lie 7.7 Å or more apart and hardly couple, so they would be paramagnetic at all but the lowest temperatures.", "This is the lowest state found from ten collinear starts. The list's distances and energies, per Np, are from rougher runs with fewer k-points, on one structure close to the final one. With the two compared states relaxed and with the full k-points, the best other state lies 0.1 meV per Np higher. In the rougher runs, an opposed order at +0.4 meV per Np has a gap in r²SCAN+rVV10 that is 0.08 eV wider than parallel spins'.", "Its bands and formation energy have no values with spin–orbit coupling, since the further runs for that didn't find the crystal's gap again, even without the coupling.", "The sizes of their spin moments in μB with the coupling, and in brackets without it, are: Np 2.82 (2.96), net 2.88 (3.00) per formula unit."]}}